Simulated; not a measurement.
{"material": "amorphous Ga₀.₉Sc₀.₁O₁.₅ on GaN", "family": "amorphous insulators on GaN and silicon carbide", "design": {"channel": "GaN", "host": "Ga", "guest": "Sc", "share": 0.1, "nitrogen": 0}, "what": "one periodic stack of amorphous Ga₀.₉Sc₀.₁O₁.₅ and GaN(0001), with two interfaces", "formula": "Ga165Sc5H18N120O84", "method": "Quenched from the melt with the learned potential PET-MAD, and partly relaxed in r²SCAN with the channel's inner planes held. The barriers use this stack's line-up, HSE06 edges for the channel, and dielectric-dependent PBE0 edges for the vibrating glass. The channel is two mirrored halves, whose backs are capped with hydrogen and face each other across a gap.", "check_against_measurements": {"summary": "Barriers for holes were compared with 18 photoemission values from three groups, mostly of simple oxides on GaN. A change of insulator within one group's values was 0.63 eV off, against 1.03 eV for predicting no change, but among the metal oxides alone it was hardly better than predicting no change. Barriers for electrons failed the same check (1.6 eV off, no better than no change), and oxynitrides, the interface's own dipole and the other properties are unchecked.", "properties": {"barrier for holes": {"bar": "missed, with an error in a change of 0.63 eV, where 0.5 was allowed and predicting no change gives 1.03", "least_change_taken_as_resolved": "0.65 eV"}}, "failed": {"barrier for electrons": "an error in a change of 1.63 eV, against a bar of 0.50 and 1.60 for predicting no change"}}, "known_limit": "Against 12 measured cases on GaN and SiC, ten of this method's conduction edges were within about 0.8 eV, as often high as low. MgO's was about 3 eV too low, and that of an oxide of Al and Ti 1.5 eV too high. So a change in the barrier for electrons between insulators was no better than predicting none.", "caveats": ["By our own rule, a cell is partly crystallised if its cations' strongest Bragg peak is over half a perfect crystal's. Glassy ones have 0.15 to 0.4 of it, and some lie between.", "The hybrid's gaps of these glasses can miss those of real films by about 2 eV either way. Silica's is 9.9 eV against a measured 8.9 (Afanas'ev and Stesmans, 2000), and MgO's barriers on GaN are 2.3 eV for holes and 0.1 for electrons, against a measured 1.2 and 2.8 (Supardan and colleagues, 2019)."], "against_photoemission": "This very pair wasn't compared. In the check's Ga₂O₃ on GaN, the insulator's conduction edge over the channel's valence edge is 0.38 eV below one group's measured value, and the barrier for holes is within 0.1 eV of one group's measured value. This design may miss by another amount.", "quench_ps": 13.8, "partly_crystallised": false, "strongest_bragg_peak_of_the_cations": 0.185, "barriers_ev": {"electrons": 0.625, "holes": 1.088}, "r2scan_gap_at_one_k_point_ev": 2.287, "largest_force_left_ev_angstrom": 0.038, "structure_from_learned_potential": {"lattice_angstrom": [[9.567, 5.524, 0.0], [-9.567, 5.524, 0.0], [0.0, 0.0, 46.998]], "sites_fractional": [["Ga", 0.0001, 0.4996, 0.598], ["Ga", 0.1705, 0.8341, 0.5948], ["Ga", 0.0064, 0.007, 0.5951], ["Ga", 0.1663, 0.3374, 0.5961], ["Ga", 0.3336, 0.6676, 0.5968], ["Ga", 0.341, 0.175, 0.5985], ["Ga", 0.5034, 0.5005, 0.5976], ["Ga", 0.6678, 0.836, 0.5967], ["Ga", 0.4988, 0.9995, 0.5972], ["Ga", 0.6676, 0.3344, 0.5979], ["Ga", 0.8345, 0.6701, 0.5957], ["Ga", 0.8326, 0.1667, 0.5975], ["N", 0.1652, 0.6649, 0.5826], ["N", 0.3359, 0.0055, 0.5838], ["N", 0.1732, 0.1733, 0.5831], ["N", 0.337, 0.5018, 0.5839], ["N", 0.5013, 0.8339, 0.5832], ["N", 0.5047, 0.3369, 0.5831], ["N", 0.6676, 0.6701, 0.5833], ["N", 0.8355, 0.0012, 0.5837], ["N", 0.6653, 0.1665, 0.5836], ["N", 0.8346, 0.5026, 0.5841], ["N", 0.0029, 0.8366, 0.5829], ["N", 0.9978, 0.3322, 0.583], ["Ga", 0.166, 0.6656, 0.5415], ["Ga", 0.3343, 0.0017, 0.542], ["Ga", 0.1684, 0.1681, 0.5417], ["Ga", 0.3342, 0.5003, 0.5421], ["Ga", 0.5, 0.8333, 0.5418], ["Ga", 0.5007, 0.3337, 0.542], ["Ga", 0.6663, 0.667, 0.5418], ["Ga", 0.8333, 0.0004, 0.5418], ["Ga", 0.6664, 0.1667, 0.5422], ["Ga", 0.8336, 0.4998, 0.5422], ["Ga", 0.0003, 0.8336, 0.5413], ["Ga", 0.9995, 0.333, 0.5418], ["N", 0.0, 0.5, 0.5281], ["N", 0.1667, 0.8333, 0.5281], ["N", 0.0, 0.0, 0.5281], ["N", 0.1667, 0.3333, 0.5281], ["N", 0.3333, 0.6667, 0.5281], ["N", 0.3333, 0.1667, 0.5281], ["N", 0.5, 0.5, 0.5281], ["N", 0.6667, 0.8333, 0.5281], ["N", 0.5, 0.0, 0.5281], ["N", 0.6667, 0.3333, 0.5281], ["N", 0.8333, 0.6667, 0.5281], ["N", 0.8333, 0.1667, 0.5281], ["Ga", 0.0, 0.5, 0.4865], ["Ga", 0.1667, 0.8333, 0.4865], ["Ga", 0.0, 0.0, 0.4865], ["Ga", 0.1667, 0.3333, 0.4865], ["Ga", 0.3333, 0.6667, 0.4865], ["Ga", 0.3333, 0.1667, 0.4865], ["Ga", 0.5, 0.5, 0.4865], ["Ga", 0.6667, 0.8333, 0.4865], ["Ga", 0.5, 0.0, 0.4865], ["Ga", 0.6667, 0.3333, 0.4865], ["Ga", 0.8333, 0.6667, 0.4865], ["Ga", 0.8333, 0.1667, 0.4865], ["N", 0.1667, 0.6667, 0.4729], ["N", 0.3333, 1.0, 0.4729], ["N", 0.1667, 0.1667, 0.4729], ["N", 0.3333, 0.5, 0.4729], ["N", 0.5, 0.8333, 0.4729], ["N", 0.5, 0.3333, 0.4729], ["N", 0.6667, 0.6667, 0.4729], ["N", 0.8333, 1.0, 0.4729], ["N", 0.6667, 0.1667, 0.4729], ["N", 0.8333, 0.5, 0.4729], ["N", 0.0, 0.8333, 0.4729], ["N", 1.0, 0.3333, 0.4729], ["Ga", 0.1667, 0.6667, 0.4312], ["Ga", 0.3333, 1.0, 0.4312], ["Ga", 0.1667, 0.1667, 0.4312], ["Ga", 0.3333, 0.5, 0.4312], ["Ga", 0.5, 0.8333, 0.4312], ["Ga", 0.5, 0.3333, 0.4312], ["Ga", 0.6667, 0.6667, 0.4312], ["Ga", 0.8333, 1.0, 0.4312], ["Ga", 0.6667, 0.1667, 0.4312], ["Ga", 0.8333, 0.5, 0.4312], ["Ga", 0.0, 0.8333, 0.4312], ["Ga", 1.0, 0.3333, 0.4312], ["N", 0.0, 0.5, 0.4176], ["N", 0.1667, 0.8333, 0.4176], ["N", 0.0, 0.0, 0.4176], ["N", 0.1667, 0.3333, 0.4176], ["N", 0.3333, 0.6667, 0.4176], ["N", 0.3333, 0.1667, 0.4176], ["N", 0.5, 0.5, 0.4176], ["N", 0.6667, 0.8333, 0.4176], ["N", 0.5, 0.0, 0.4176], ["N", 0.6667, 0.3333, 0.4176], ["N", 0.8333, 0.6667, 0.4176], ["N", 0.8333, 0.1667, 0.4176], ["Ga", 0.0, 0.5, 0.376], ["Ga", 0.1667, 0.8333, 0.376], ["Ga", 0.0, 0.0, 0.376], ["Ga", 0.1667, 0.3333, 0.376], ["Ga", 0.3333, 0.6667, 0.376], ["Ga", 0.3333, 0.1667, 0.376], ["Ga", 0.5, 0.5, 0.376], ["Ga", 0.6667, 0.8333, 0.376], ["Ga", 0.5, 0.0, 0.376], ["Ga", 0.6667, 0.3333, 0.376], ["Ga", 0.8333, 0.6667, 0.376], ["Ga", 0.8333, 0.1667, 0.376], ["N", 0.1667, 0.6667, 0.3623], ["N", 0.3333, 1.0, 0.3623], ["N", 0.1667, 0.1667, 0.3623], ["N", 0.3333, 0.5, 0.3623], ["N", 0.5, 0.8333, 0.3623], ["N", 0.5, 0.3333, 0.3623], ["N", 0.6667, 0.6667, 0.3623], ["N", 0.8333, 1.0, 0.3623], ["N", 0.6667, 0.1667, 0.3623], ["N", 0.8333, 0.5, 0.3623], ["N", 0.0, 0.8333, 0.3623], ["N", 1.0, 0.3333, 0.3623], ["H", 0.3333, 1.0, 0.3406], ["H", 0.1667, 0.1667, 0.3406], ["H", 0.3333, 0.5, 0.3406], ["H", 0.5, 0.8333, 0.3406], ["H", 0.6667, 0.6667, 0.3406], ["H", 0.6667, 0.1667, 0.3406], ["H", 0.8333, 0.5, 0.3406], ["H", 0.0, 0.8333, 0.3406], ["H", 1.0, 0.3333, 0.3406], ["Ga", 0.9981, 0.4998, 0.9988], ["Ga", 0.1694, 0.8348, 0.999], ["Ga", 0.9987, 0.9974, 0.0022], ["Ga", 0.1675, 0.3352, 0.0011], ["Ga", 0.3308, 0.6633, 0.9965], ["Ga", 0.3298, 0.1688, 0.0054], ["Ga", 0.5042, 0.494, 0.9961], ["Ga", 0.6698, 0.8285, 0.9975], ["Ga", 0.5019, 0.9965, 0.0033], ["Ga", 0.6651, 0.3275, 0.0024], ["Ga", 0.836, 0.6633, 0.9998], ["Ga", 0.8371, 0.1659, 0.001], ["N", 0.1649, 0.6661, 0.0125], ["N", 0.3336, 0.9992, 0.0146], ["N", 0.1613, 0.1672, 0.0156], ["N", 0.3385, 0.5, 0.0116], ["N", 0.5005, 0.8265, 0.0123], ["N", 0.501, 0.3319, 0.0149], ["N", 0.6677, 0.6614, 0.0125], ["N", 0.8319, 0.9979, 0.0139], ["N", 0.6701, 0.1632, 0.0151], ["N", 0.8328, 0.497, 0.0137], ["N", 0.0029, 0.8318, 0.0137], ["N", 0.0011, 0.3362, 0.0136], ["Ga", 0.1668, 0.6666, 0.0543], ["Ga", 0.3327, 0.9988, 0.056], ["Ga", 0.1651, 0.1669, 0.0565], ["Ga", 0.3354, 0.5009, 0.0539], ["Ga", 0.5002, 0.8307, 0.0544], ["Ga", 0.501, 0.3351, 0.0558], ["Ga", 0.6664, 0.6656, 0.0541], ["Ga", 0.8322, 0.9992, 0.0552], ["Ga", 0.6675, 0.1665, 0.0561], ["Ga", 0.8341, 0.5004, 0.0552], ["Ga", 0.0007, 0.8327, 0.0552], ["Ga", 0.0002, 0.3342, 0.0552], ["N", 0.0, 0.5, 0.0689], ["N", 0.1667, 0.8333, 0.0689], ["N", 0.0, 0.0, 0.0689], ["N", 0.1667, 0.3333, 0.0689], ["N", 0.3333, 0.6667, 0.0689], ["N", 0.3333, 0.1667, 0.0689], ["N", 0.5, 0.5, 0.0689], ["N", 0.6667, 0.8333, 0.0689], ["N", 0.5, 0.0, 0.0689], ["N", 0.6667, 0.3333, 0.0689], ["N", 0.8333, 0.6667, 0.0689], ["N", 0.8333, 0.1667, 0.0689], ["Ga", 0.0, 0.5, 0.1105], ["Ga", 0.1667, 0.8333, 0.1105], ["Ga", 0.0, 0.0, 0.1105], ["Ga", 0.1667, 0.3333, 0.1105], ["Ga", 0.3333, 0.6667, 0.1105], ["Ga", 0.3333, 0.1667, 0.1105], ["Ga", 0.5, 0.5, 0.1105], ["Ga", 0.6667, 0.8333, 0.1105], ["Ga", 0.5, 0.0, 0.1105], ["Ga", 0.6667, 0.3333, 0.1105], ["Ga", 0.8333, 0.6667, 0.1105], ["Ga", 0.8333, 0.1667, 0.1105], ["N", 0.1667, 0.6667, 0.1241], ["N", 0.3333, 1.0, 0.1241], ["N", 0.1667, 0.1667, 0.1241], ["N", 0.3333, 0.5, 0.1241], ["N", 0.5, 0.8333, 0.1241], ["N", 0.5, 0.3333, 0.1241], ["N", 0.6667, 0.6667, 0.1241], ["N", 0.8333, 1.0, 0.1241], ["N", 0.6667, 0.1667, 0.1241], ["N", 0.8333, 0.5, 0.1241], ["N", 0.0, 0.8333, 0.1241], ["N", 1.0, 0.3333, 0.1241], ["Ga", 0.1667, 0.6667, 0.1658], ["Ga", 0.3333, 1.0, 0.1658], ["Ga", 0.1667, 0.1667, 0.1658], ["Ga", 0.3333, 0.5, 0.1658], ["Ga", 0.5, 0.8333, 0.1658], ["Ga", 0.5, 0.3333, 0.1658], ["Ga", 0.6667, 0.6667, 0.1658], ["Ga", 0.8333, 1.0, 0.1658], ["Ga", 0.6667, 0.1667, 0.1658], ["Ga", 0.8333, 0.5, 0.1658], ["Ga", 0.0, 0.8333, 0.1658], ["Ga", 1.0, 0.3333, 0.1658], ["N", 0.0, 0.5, 0.1794], ["N", 0.1667, 0.8333, 0.1794], ["N", 0.0, 0.0, 0.1794], ["N", 0.1667, 0.3333, 0.1794], ["N", 0.3333, 0.6667, 0.1794], ["N", 0.3333, 0.1667, 0.1794], ["N", 0.5, 0.5, 0.1794], ["N", 0.6667, 0.8333, 0.1794], ["N", 0.5, 0.0, 0.1794], ["N", 0.6667, 0.3333, 0.1794], ["N", 0.8333, 0.6667, 0.1794], ["N", 0.8333, 0.1667, 0.1794], ["Ga", 0.0, 0.5, 0.221], ["Ga", 0.1667, 0.8333, 0.221], ["Ga", 0.0, 0.0, 0.221], ["Ga", 0.1667, 0.3333, 0.221], ["Ga", 0.3333, 0.6667, 0.221], ["Ga", 0.3333, 0.1667, 0.221], ["Ga", 0.5, 0.5, 0.221], ["Ga", 0.6667, 0.8333, 0.221], ["Ga", 0.5, 0.0, 0.221], ["Ga", 0.6667, 0.3333, 0.221], ["Ga", 0.8333, 0.6667, 0.221], ["Ga", 0.8333, 0.1667, 0.221], ["N", 0.1667, 0.6667, 0.2347], ["N", 0.3333, 1.0, 0.2347], ["N", 0.1667, 0.1667, 0.2347], ["N", 0.3333, 0.5, 0.2347], ["N", 0.5, 0.8333, 0.2347], ["N", 0.5, 0.3333, 0.2347], ["N", 0.6667, 0.6667, 0.2347], ["N", 0.8333, 1.0, 0.2347], ["N", 0.6667, 0.1667, 0.2347], ["N", 0.8333, 0.5, 0.2347], ["N", 0.0, 0.8333, 0.2347], ["N", 1.0, 0.3333, 0.2347], ["H", 0.3333, 1.0, 0.2564], ["H", 0.1667, 0.1667, 0.2564], ["H", 0.3333, 0.5, 0.2564], ["H", 0.5, 0.8333, 0.2564], ["H", 0.6667, 0.6667, 0.2564], ["H", 0.6667, 0.1667, 0.2564], ["H", 0.8333, 0.5, 0.2564], ["H", 0.0, 0.8333, 0.2564], ["H", 1.0, 0.3333, 0.2564], ["Sc", 0.0918, 0.1225, 0.7542], ["Ga", 0.7759, 0.9964, 0.7388], ["O", 0.2901, 0.3869, 0.8149], ["Sc", 0.5654, 0.3819, 0.6665], ["O", 0.7731, 0.8611, 0.7111], ["O", 0.9908, 0.4656, 0.6365], ["Ga", 0.9448, 0.7165, 0.8385], ["Ga", 0.1633, 0.4998, 0.6554], ["O", 0.5269, 0.1696, 0.7883], ["O", 0.5139, 0.4628, 0.9585], ["O", 0.2273, 0.6288, 0.7326], ["O", 0.722, 0.3782, 0.6903], ["O", 0.6541, 0.5967, 0.6864], ["Sc", 0.8944, 0.3729, 0.8381], ["Ga", 0.2791, 0.9616, 0.8476], ["O", 0.2129, 0.8652, 0.9586], ["Ga", 0.0176, 0.848, 0.647], ["Ga", 0.5876, 0.3789, 0.9376], ["O", 0.8274, 0.9468, 0.8327], ["O", 0.2498, 0.9797, 0.8877], ["O", 0.9517, 0.1343, 0.7246], ["Ga", 0.0785, 0.955, 0.8953], ["Ga", 0.7508, 0.0532, 0.8229], ["O", 0.1947, 0.6692, 0.6797], ["O", 0.1447, 0.7772, 0.8432], ["O", 0.8299, 0.4148, 0.7996], ["O", 0.0861, 0.3887, 0.7789], ["O", 0.0822, 0.6573, 0.9117], ["O", 0.0187, 0.3353, 0.9052], ["O", 0.4488, 0.9769, 0.86], ["O", 0.76, 0.1542, 0.7564], ["O", 0.3495, 0.6399, 0.7903], ["O", 0.844, 0.7106, 0.6352], ["O", 0.7996, 0.1444, 0.6362], ["Ga", 0.728, 0.0619, 0.8853], ["O", 0.4799, 0.0797, 0.7355], ["Ga", 0.0737, 0.5904, 0.7094], ["O", 0.3299, 0.9821, 0.6842], ["O", 0.93, 0.5521, 0.8571], ["O", 0.7422, 0.4707, 0.9157], ["Ga", 0.6471, 0.9855, 0.6538], ["O", 0.482, 0.9617, 0.6362], ["Ga", 0.3597, 0.0466, 0.9513], ["O", 0.1557, 0.334, 0.6359], ["Ga", 0.592, 0.5834, 0.825], ["O", 0.9996, 0.8978, 0.8594], ["O", 0.9412, 0.6379, 0.7158], ["Sc", 0.786, 0.8364, 0.8699], ["Ga", 0.4967, 0.0116, 0.7012], ["O", 0.2923, 0.6412, 0.9589], ["O", 0.4523, 0.3204, 0.7068], ["O", 0.457, 0.5983, 0.7289], ["O", 0.6674, 0.8374, 0.6382], ["O", 0.0754, 0.1876, 0.8497], ["Ga", 0.676, 0.6847, 0.6522], ["O", 0.5377, 0.4021, 0.8122], ["O", 0.8923, 0.2187, 0.8083], ["Ga", 0.0336, 0.0165, 0.8272], ["Ga", 0.4444, 0.0448, 0.897], ["Ga", 0.2455, 0.7386, 0.9354], ["O", 0.0272, 0.8731, 0.6845], ["O", 0.6711, 0.3316, 0.6371], ["Ga", 0.1481, 0.157, 0.9477], ["O", 0.6405, 0.7013, 0.7921], ["O", 0.4829, 0.6372, 0.8431], ["Ga", 0.8526, 0.8303, 0.9456], ["Ga", 0.3632, 0.6631, 0.7036], ["O", 0.7875, 0.6906, 0.7461], ["Ga", 0.7912, 0.4599, 0.7247], ["Ga", 0.0382, 0.2011, 0.8866], ["Ga", 0.4697, 0.2423, 0.7422], ["O", 0.6613, 0.3029, 0.9636], ["O", 0.9647, 0.8199, 0.8053], ["Ga", 0.1118, 0.6403, 0.8714], ["O", 0.7536, 0.662, 0.847], ["Ga", 0.0123, 0.3137, 0.7192], ["O", 0.5849, 0.9522, 0.8033], ["Ga", 0.3179, 0.373, 0.7055], ["Ga", 0.576, 0.0555, 0.7687], ["Ga", 0.4369, 0.8067, 0.8756], ["Ga", 0.6423, 0.6769, 0.7209], ["Ga", 0.8938, 0.3191, 0.7745], ["O", 0.1405, 0.138, 0.9094], ["O", 0.1935, 0.1832, 0.6883], ["O", 0.1333, 0.3048, 0.9616], ["O", 0.3054, 0.6623, 0.635], ["Ga", 0.5322, 0.7829, 0.7841], ["O", 0.6498, 0.3926, 0.7514], ["O", 0.2563, 0.0877, 0.8274], ["O", 0.1015, 0.4505, 0.8355], ["O", 0.167, 0.8333, 0.6344], ["Ga", 0.0014, 0.3387, 0.9431], ["O", 0.5034, 0.0171, 0.964], ["Ga", 0.6692, 0.1538, 0.9473], ["O", 0.6206, 0.8688, 0.8789], ["O", 0.0994, 0.1395, 0.7963], ["Ga", 0.2453, 0.5189, 0.7607], ["O", 0.7014, 0.8281, 0.9598], ["O", 0.3553, 0.218, 0.6373], ["O", 0.2801, 0.6453, 0.8673], ["O", 0.4664, 0.8373, 0.6867], ["O", 0.2961, 0.157, 0.9664], ["O", 0.5466, 0.5159, 0.6361], ["O", 0.0431, 0.0206, 0.6344], ["O", 0.7583, 0.1705, 0.8537], ["Ga", 0.9282, 0.8128, 0.7192], ["Sc", 0.8162, 0.3116, 0.6609], ["Ga", 0.0924, 0.2921, 0.8146], ["O", 0.0129, 0.4063, 0.6872], ["Ga", 0.9087, 0.5751, 0.9327], ["O", 0.5767, 0.8898, 0.7501], ["O", 0.1024, 0.9646, 0.7338], ["O", 0.6725, 0.1014, 0.6846], ["O", 0.9793, 0.4827, 0.9585], ["O", 0.873, 0.0359, 0.8936], ["Ga", 0.3132, 0.8245, 0.6561], ["Ga", 0.3351, 0.2501, 0.8041], ["Ga", 0.1856, 0.1937, 0.6492], ["O", 0.1946, 0.3568, 0.7344], ["O", 0.8804, 0.9668, 0.7665], ["O", 0.4523, 0.1797, 0.9228], ["O", 0.9317, 0.4141, 0.7378], ["O", 0.3882, 0.8588, 0.9115], ["O", 0.0033, 0.9935, 0.9626], ["O", 0.3239, 0.2271, 0.7639], ["Ga", 0.6478, 0.3556, 0.791], ["O", 0.3045, 0.4989, 0.6816], ["O", 0.8786, 0.6833, 0.9609], ["Ga", 0.3026, 0.5538, 0.8307], ["Ga", 0.1964, 0.0181, 0.6985], ["Ga", 0.826, 0.794, 0.7806], ["O", 0.8385, 0.1827, 0.9605], ["O", 0.9068, 0.8195, 0.9095], ["O", 0.6396, 0.1184, 0.9095]]}, "structure_after_r2scan": {"lattice_angstrom": [[9.567, 5.524, 0.0], [-9.567, 5.524, 0.0], [0.0, 0.0, 46.998]], "sites_fractional": [["Ga", 0.9986, 0.4984, 0.5982], ["Ga", 0.1688, 0.8327, 0.595], ["Ga", 0.005, 0.006, 0.5951], ["Ga", 0.1646, 0.3361, 0.5962], ["Ga", 0.332, 0.6666, 0.597], ["Ga", 0.3392, 0.1743, 0.5985], ["Ga", 0.502, 0.4992, 0.5976], ["Ga", 0.6663, 0.8348, 0.5968], ["Ga", 0.4969, 0.9983, 0.5973], ["Ga", 0.6661, 0.3332, 0.598], ["Ga", 0.8326, 0.6689, 0.5957], ["Ga", 0.831, 0.166, 0.5976], ["N", 0.164, 0.6641, 0.5826], ["N", 0.3341, 0.0045, 0.5839], ["N", 0.1717, 0.1724, 0.583], ["N", 0.3356, 0.5009, 0.584], ["N", 0.4998, 0.8328, 0.5833], ["N", 0.5035, 0.3358, 0.5831], ["N", 0.6662, 0.6693, 0.5832], ["N", 0.8342, 0.0004, 0.5838], ["N", 0.6637, 0.1654, 0.5836], ["N", 0.8333, 0.5017, 0.5842], ["N", 0.0015, 0.8355, 0.5829], ["N", 0.9965, 0.3314, 0.583], ["Ga", 0.1659, 0.6655, 0.5416], ["Ga", 0.3342, 0.0016, 0.5421], ["Ga", 0.1683, 0.1682, 0.5417], ["Ga", 0.334, 0.5003, 0.5422], ["Ga", 0.4998, 0.8332, 0.5419], ["Ga", 0.5006, 0.3336, 0.542], ["Ga", 0.6662, 0.667, 0.5418], ["Ga", 0.8332, 0.0003, 0.5419], ["Ga", 0.6661, 0.1666, 0.5422], ["Ga", 0.8335, 0.4997, 0.5423], ["Ga", 0.0002, 0.8335, 0.5414], ["Ga", 0.9993, 0.333, 0.5419], ["N", 0.0, 0.5, 0.5281], ["N", 0.1667, 0.8333, 0.5281], ["N", 0.0, 0.0, 0.5281], ["N", 0.1667, 0.3333, 0.5281], ["N", 0.3333, 0.6667, 0.5281], ["N", 0.3333, 0.1667, 0.5281], ["N", 0.5, 0.5, 0.5281], ["N", 0.6667, 0.8333, 0.5281], ["N", 0.5, 0.0, 0.5281], ["N", 0.6667, 0.3333, 0.5281], ["N", 0.8333, 0.6667, 0.5281], ["N", 0.8333, 0.1667, 0.5281], ["Ga", 0.0, 0.5, 0.4865], ["Ga", 0.1667, 0.8333, 0.4865], ["Ga", 0.0, 0.0, 0.4865], ["Ga", 0.1667, 0.3333, 0.4865], ["Ga", 0.3333, 0.6667, 0.4865], ["Ga", 0.3333, 0.1667, 0.4865], ["Ga", 0.5, 0.5, 0.4865], ["Ga", 0.6667, 0.8333, 0.4865], ["Ga", 0.5, 0.0, 0.4865], ["Ga", 0.6667, 0.3333, 0.4865], ["Ga", 0.8333, 0.6667, 0.4865], ["Ga", 0.8333, 0.1667, 0.4865], ["N", 0.1667, 0.6667, 0.4729], ["N", 0.3333, 1.0, 0.4729], ["N", 0.1667, 0.1667, 0.4729], ["N", 0.3333, 0.5, 0.4729], ["N", 0.5, 0.8333, 0.4729], ["N", 0.5, 0.3333, 0.4729], ["N", 0.6667, 0.6667, 0.4729], ["N", 0.8333, 1.0, 0.4729], ["N", 0.6667, 0.1667, 0.4729], ["N", 0.8333, 0.5, 0.4729], ["N", 0.0, 0.8333, 0.4729], ["N", 1.0, 0.3333, 0.4729], ["Ga", 0.1667, 0.6667, 0.4312], ["Ga", 0.3333, 1.0, 0.4312], ["Ga", 0.1667, 0.1667, 0.4312], ["Ga", 0.3333, 0.5, 0.4312], ["Ga", 0.5, 0.8333, 0.4312], ["Ga", 0.5, 0.3333, 0.4312], ["Ga", 0.6667, 0.6667, 0.4312], ["Ga", 0.8333, 1.0, 0.4312], ["Ga", 0.6667, 0.1667, 0.4312], ["Ga", 0.8333, 0.5, 0.4312], ["Ga", 0.0, 0.8333, 0.4312], ["Ga", 1.0, 0.3333, 0.4312], ["N", 0.0, 0.5, 0.4176], ["N", 0.1667, 0.8333, 0.4176], ["N", 0.0, 0.0, 0.4176], ["N", 0.1667, 0.3333, 0.4176], ["N", 0.3333, 0.6667, 0.4176], ["N", 0.3333, 0.1667, 0.4176], ["N", 0.5, 0.5, 0.4176], ["N", 0.6667, 0.8333, 0.4176], ["N", 0.5, 0.0, 0.4176], ["N", 0.6667, 0.3333, 0.4176], ["N", 0.8333, 0.6667, 0.4176], ["N", 0.8333, 0.1667, 0.4176], ["Ga", 0.0, 0.5, 0.376], ["Ga", 0.1667, 0.8333, 0.376], ["Ga", 0.0, 0.0, 0.376], ["Ga", 0.1667, 0.3333, 0.376], ["Ga", 0.3333, 0.6667, 0.376], ["Ga", 0.3333, 0.1667, 0.376], ["Ga", 0.5, 0.5, 0.376], ["Ga", 0.6667, 0.8333, 0.376], ["Ga", 0.5, 0.0, 0.376], ["Ga", 0.6667, 0.3333, 0.376], ["Ga", 0.8333, 0.6667, 0.376], ["Ga", 0.8333, 0.1667, 0.376], ["N", 0.1667, 0.6667, 0.3623], ["N", 0.3333, 1.0, 0.3623], ["N", 0.1667, 0.1667, 0.3623], ["N", 0.3333, 0.5, 0.3623], ["N", 0.5, 0.8333, 0.3623], ["N", 0.5, 0.3333, 0.3623], ["N", 0.6667, 0.6667, 0.3623], ["N", 0.8333, 1.0, 0.3623], ["N", 0.6667, 0.1667, 0.3623], ["N", 0.8333, 0.5, 0.3623], ["N", 0.0, 0.8333, 0.3623], ["N", 1.0, 0.3333, 0.3623], ["H", 0.3333, 1.0, 0.3406], ["H", 0.1667, 0.1667, 0.3406], ["H", 0.3333, 0.5, 0.3406], ["H", 0.5, 0.8333, 0.3406], ["H", 0.6667, 0.6667, 0.3406], ["H", 0.6667, 0.1667, 0.3406], ["H", 0.8333, 0.5, 0.3406], ["H", 0.0, 0.8333, 0.3406], ["H", 1.0, 0.3333, 0.3406], ["Ga", 0.9972, 0.5002, 0.9987], ["Ga", 0.1683, 0.835, 0.9989], ["Ga", 0.9978, 0.9979, 0.0021], ["Ga", 0.1665, 0.3357, 0.0008], ["Ga", 0.3294, 0.6634, 0.9964], ["Ga", 0.3288, 0.1694, 0.0051], ["Ga", 0.5035, 0.4947, 0.996], ["Ga", 0.6684, 0.829, 0.9975], ["Ga", 0.5007, 0.9971, 0.0032], ["Ga", 0.6644, 0.328, 0.0023], ["Ga", 0.8352, 0.6637, 0.9999], ["Ga", 0.8359, 0.1661, 0.0008], ["N", 0.164, 0.6666, 0.0125], ["N", 0.3325, 0.9998, 0.0145], ["N", 0.1606, 0.1679, 0.0155], ["N", 0.3375, 0.5004, 0.0115], ["N", 0.4993, 0.8271, 0.0122], ["N", 0.5002, 0.3322, 0.0148], ["N", 0.667, 0.662, 0.0125], ["N", 0.8311, 0.9985, 0.0138], ["N", 0.6693, 0.1636, 0.015], ["N", 0.8321, 0.4973, 0.0136], ["N", 0.0022, 0.8325, 0.0137], ["N", 0.0002, 0.3364, 0.0134], ["Ga", 0.1665, 0.6667, 0.0543], ["Ga", 0.3326, 0.999, 0.0559], ["Ga", 0.1649, 0.1671, 0.0564], ["Ga", 0.3352, 0.5009, 0.0539], ["Ga", 0.5, 0.8308, 0.0544], ["Ga", 0.5009, 0.3351, 0.0557], ["Ga", 0.6663, 0.6656, 0.0541], ["Ga", 0.8321, 0.9993, 0.0552], ["Ga", 0.6675, 0.1665, 0.056], ["Ga", 0.834, 0.5005, 0.0552], ["Ga", 0.0006, 0.8328, 0.0552], ["Ga", 0.0, 0.3342, 0.0551], ["N", 0.0, 0.5, 0.0689], ["N", 0.1667, 0.8333, 0.0689], ["N", 0.0, 0.0, 0.0689], ["N", 0.1667, 0.3333, 0.0689], ["N", 0.3333, 0.6667, 0.0689], ["N", 0.3333, 0.1667, 0.0689], ["N", 0.5, 0.5, 0.0689], ["N", 0.6667, 0.8333, 0.0689], ["N", 0.5, 0.0, 0.0689], ["N", 0.6667, 0.3333, 0.0689], ["N", 0.8333, 0.6667, 0.0689], ["N", 0.8333, 0.1667, 0.0689], ["Ga", 0.0, 0.5, 0.1105], ["Ga", 0.1667, 0.8333, 0.1105], ["Ga", 0.0, 0.0, 0.1105], ["Ga", 0.1667, 0.3333, 0.1105], ["Ga", 0.3333, 0.6667, 0.1105], ["Ga", 0.3333, 0.1667, 0.1105], ["Ga", 0.5, 0.5, 0.1105], ["Ga", 0.6667, 0.8333, 0.1105], ["Ga", 0.5, 0.0, 0.1105], ["Ga", 0.6667, 0.3333, 0.1105], ["Ga", 0.8333, 0.6667, 0.1105], ["Ga", 0.8333, 0.1667, 0.1105], ["N", 0.1667, 0.6667, 0.1241], ["N", 0.3333, 1.0, 0.1241], ["N", 0.1667, 0.1667, 0.1241], ["N", 0.3333, 0.5, 0.1241], ["N", 0.5, 0.8333, 0.1241], ["N", 0.5, 0.3333, 0.1241], ["N", 0.6667, 0.6667, 0.1241], ["N", 0.8333, 1.0, 0.1241], ["N", 0.6667, 0.1667, 0.1241], ["N", 0.8333, 0.5, 0.1241], ["N", 0.0, 0.8333, 0.1241], ["N", 1.0, 0.3333, 0.1241], ["Ga", 0.1667, 0.6667, 0.1658], ["Ga", 0.3333, 1.0, 0.1658], ["Ga", 0.1667, 0.1667, 0.1658], ["Ga", 0.3333, 0.5, 0.1658], ["Ga", 0.5, 0.8333, 0.1658], ["Ga", 0.5, 0.3333, 0.1658], ["Ga", 0.6667, 0.6667, 0.1658], ["Ga", 0.8333, 1.0, 0.1658], ["Ga", 0.6667, 0.1667, 0.1658], ["Ga", 0.8333, 0.5, 0.1658], ["Ga", 0.0, 0.8333, 0.1658], ["Ga", 1.0, 0.3333, 0.1658], ["N", 0.0, 0.5, 0.1794], ["N", 0.1667, 0.8333, 0.1794], ["N", 0.0, 0.0, 0.1794], ["N", 0.1667, 0.3333, 0.1794], ["N", 0.3333, 0.6667, 0.1794], ["N", 0.3333, 0.1667, 0.1794], ["N", 0.5, 0.5, 0.1794], ["N", 0.6667, 0.8333, 0.1794], ["N", 0.5, 0.0, 0.1794], ["N", 0.6667, 0.3333, 0.1794], ["N", 0.8333, 0.6667, 0.1794], ["N", 0.8333, 0.1667, 0.1794], ["Ga", 0.0, 0.5, 0.221], ["Ga", 0.1667, 0.8333, 0.221], ["Ga", 0.0, 0.0, 0.221], ["Ga", 0.1667, 0.3333, 0.221], ["Ga", 0.3333, 0.6667, 0.221], ["Ga", 0.3333, 0.1667, 0.221], ["Ga", 0.5, 0.5, 0.221], ["Ga", 0.6667, 0.8333, 0.221], ["Ga", 0.5, 0.0, 0.221], ["Ga", 0.6667, 0.3333, 0.221], ["Ga", 0.8333, 0.6667, 0.221], ["Ga", 0.8333, 0.1667, 0.221], ["N", 0.1667, 0.6667, 0.2347], ["N", 0.3333, 1.0, 0.2347], ["N", 0.1667, 0.1667, 0.2347], ["N", 0.3333, 0.5, 0.2347], ["N", 0.5, 0.8333, 0.2347], ["N", 0.5, 0.3333, 0.2347], ["N", 0.6667, 0.6667, 0.2347], ["N", 0.8333, 1.0, 0.2347], ["N", 0.6667, 0.1667, 0.2347], ["N", 0.8333, 0.5, 0.2347], ["N", 0.0, 0.8333, 0.2347], ["N", 1.0, 0.3333, 0.2347], ["H", 0.3333, 1.0, 0.2564], ["H", 0.1667, 0.1667, 0.2564], ["H", 0.3333, 0.5, 0.2564], ["H", 0.5, 0.8333, 0.2564], ["H", 0.6667, 0.6667, 0.2564], ["H", 0.6667, 0.1667, 0.2564], ["H", 0.8333, 0.5, 0.2564], ["H", 0.0, 0.8333, 0.2564], ["H", 1.0, 0.3333, 0.2564], ["Sc", 0.0858, 0.1176, 0.7544], ["Ga", 0.77, 0.9902, 0.7393], ["O", 0.2828, 0.381, 0.8145], ["Sc", 0.5618, 0.3796, 0.6665], ["O", 0.7664, 0.8556, 0.7116], ["O", 0.9876, 0.463, 0.6365], ["Ga", 0.9396, 0.7118, 0.839], ["Ga", 0.1588, 0.496, 0.6558], ["O", 0.5212, 0.1613, 0.7889], ["O", 0.511, 0.4628, 0.9583], ["O", 0.2212, 0.6213, 0.7331], ["O", 0.7177, 0.376, 0.6904], ["O", 0.6492, 0.5932, 0.6864], ["Sc", 0.8876, 0.366, 0.8385], ["Ga", 0.2725, 0.9581, 0.848], ["O", 0.2101, 0.8649, 0.9586], ["Ga", 0.0143, 0.8455, 0.6473], ["Ga", 0.5835, 0.378, 0.9374], ["O", 0.8205, 0.9406, 0.8326], ["O", 0.2455, 0.9799, 0.888], ["O", 0.9455, 0.1286, 0.7249], ["Ga", 0.0726, 0.9522, 0.8955], ["Ga", 0.7434, 0.047, 0.8234], ["O", 0.1888, 0.6642, 0.6802], ["O", 0.1391, 0.7738, 0.8439], ["O", 0.8224, 0.4073, 0.7999], ["O", 0.0775, 0.3812, 0.779], ["O", 0.078, 0.6555, 0.9118], ["O", 0.0117, 0.3316, 0.905], ["O", 0.4429, 0.9749, 0.8602], ["O", 0.7528, 0.1467, 0.7567], ["O", 0.3425, 0.6345, 0.7909], ["O", 0.8408, 0.7103, 0.635], ["O", 0.7952, 0.1424, 0.6361], ["Ga", 0.7225, 0.0575, 0.8858], ["O", 0.4749, 0.0751, 0.7357], ["Ga", 0.0675, 0.5839, 0.71], ["O", 0.3235, 0.9778, 0.6843], ["O", 0.925, 0.5468, 0.8572], ["O", 0.739, 0.4687, 0.9156], ["Ga", 0.6431, 0.9836, 0.6537], ["O", 0.4774, 0.9576, 0.6361], ["Ga", 0.3565, 0.0461, 0.951], ["O", 0.1524, 0.3311, 0.6359], ["Ga", 0.586, 0.5758, 0.8253], ["O", 0.9931, 0.8937, 0.8597], ["O", 0.9358, 0.6334, 0.7157], ["Sc", 0.7784, 0.8307, 0.8697], ["Ga", 0.4907, 0.0078, 0.7012], ["O", 0.2875, 0.6399, 0.959], ["O", 0.4476, 0.3168, 0.7068], ["O", 0.4509, 0.59, 0.7286], ["O", 0.6634, 0.8349, 0.6382], ["O", 0.0672, 0.1812, 0.8497], ["Ga", 0.6728, 0.6827, 0.6525], ["O", 0.5306, 0.3952, 0.8122], ["O", 0.8846, 0.2119, 0.8086], ["Ga", 0.0265, 0.0105, 0.8273], ["Ga", 0.4404, 0.0447, 0.897], ["Ga", 0.2411, 0.7376, 0.9355], ["O", 0.0206, 0.8699, 0.6847], ["O", 0.6683, 0.3301, 0.6371], ["Ga", 0.1455, 0.1573, 0.9474], ["O", 0.6338, 0.6942, 0.7926], ["O", 0.4762, 0.6273, 0.8436], ["Ga", 0.8497, 0.8305, 0.9457], ["Ga", 0.3573, 0.6586, 0.7041], ["O", 0.7812, 0.6842, 0.7464], ["Ga", 0.7852, 0.4562, 0.725], ["Ga", 0.0317, 0.1973, 0.8865], ["Ga", 0.4636, 0.2373, 0.7419], ["O", 0.6584, 0.3033, 0.9635], ["O", 0.9586, 0.814, 0.8057], ["Ga", 0.1061, 0.6357, 0.8715], ["O", 0.7482, 0.6561, 0.8472], ["Ga", 0.0062, 0.3081, 0.7196], ["O", 0.5784, 0.9454, 0.8038], ["Ga", 0.3145, 0.3715, 0.7063], ["Ga", 0.5685, 0.0475, 0.769], ["Ga", 0.4304, 0.8046, 0.876], ["Ga", 0.637, 0.6714, 0.7212], ["Ga", 0.8859, 0.3122, 0.7747], ["O", 0.1352, 0.136, 0.9092], ["O", 0.1892, 0.18, 0.6886], ["O", 0.1309, 0.3053, 0.9613], ["O", 0.3003, 0.659, 0.6352], ["Ga", 0.5258, 0.7763, 0.7849], ["O", 0.6436, 0.3854, 0.7516], ["O", 0.2486, 0.0813, 0.8272], ["O", 0.0954, 0.444, 0.836], ["O", 0.1624, 0.8286, 0.6346], ["Ga", 0.9985, 0.3389, 0.9429], ["O", 0.5009, 0.0189, 0.964], ["Ga", 0.6666, 0.1545, 0.9472], ["O", 0.614, 0.8657, 0.8783], ["O", 0.0924, 0.1339, 0.7965], ["Ga", 0.2377, 0.5124, 0.7615], ["O", 0.6979, 0.8281, 0.9597], ["O", 0.3526, 0.2182, 0.6371], ["O", 0.275, 0.6429, 0.8673], ["O", 0.4599, 0.8329, 0.687], ["O", 0.2926, 0.1559, 0.9662], ["O", 0.5451, 0.5147, 0.6359], ["O", 0.043, 0.0187, 0.6343], ["O", 0.7522, 0.1649, 0.8542], ["Ga", 0.9229, 0.8071, 0.7196], ["Sc", 0.812, 0.3095, 0.6612], ["Ga", 0.0848, 0.2859, 0.8148], ["O", 0.0079, 0.4007, 0.6874], ["Ga", 0.9049, 0.5752, 0.9326], ["O", 0.5697, 0.882, 0.7507], ["O", 0.0958, 0.9601, 0.7339], ["O", 0.6657, 0.099, 0.6843], ["O", 0.9759, 0.4823, 0.9584], ["O", 0.8674, 0.0313, 0.8938], ["Ga", 0.3081, 0.8197, 0.6566], ["Ga", 0.3278, 0.2438, 0.8042], ["Ga", 0.1829, 0.1919, 0.6496], ["O", 0.1885, 0.3514, 0.7348], ["O", 0.8742, 0.9598, 0.7667], ["O", 0.4488, 0.1806, 0.9225], ["O", 0.9244, 0.4083, 0.7379], ["O", 0.3839, 0.858, 0.9117], ["O", 0.0003, 0.9941, 0.9624], ["O", 0.318, 0.2205, 0.7639], ["Ga", 0.6403, 0.3473, 0.7913], ["O", 0.3001, 0.4952, 0.6817], ["O", 0.8751, 0.6826, 0.9609], ["Ga", 0.2964, 0.5467, 0.8311], ["Ga", 0.1901, 0.014, 0.6988], ["Ga", 0.8195, 0.7877, 0.7812], ["O", 0.8356, 0.1827, 0.9604], ["O", 0.9019, 0.8153, 0.9098], ["O", 0.6353, 0.1169, 0.9096]]}, "definitions": "The barrier for holes is the channel's valence edge less the insulator's, and that for electrons is the insulator's conduction edge less the channel's. By our own rule, the glass's valence edge passes over one filled level for every 20 anions, which in oxides usually puts it 0.2 to 0.7 eV under the highest, and with nitrogen can put it further. Its conduction edge passes over up to as many empty levels that are spread over fewer than ten atoms.", "run_times": ["r²SCAN and HSE06 on the channel's crystal (4 atoms): 11 s on 16 vCPUs (Intel Xeon).", "melt, quench and vibrations of the glass with PET-MAD, 6 runs (125 atoms): 2,678 to 3,683 s each on 4 vCPUs (AMD EPYC).", "r²SCAN relaxation of the glass in the DFT code, 6 runs (125 atoms): 161 to 437 s each on 16 vCPUs (AMD EPYC, Intel Xeon).", "levels of the glass in the DFT code, once with HSE06 and twice with dielectric-dependent PBE0, 6 runs (125 atoms): 468 to 979 s each on 16 vCPUs (AMD EPYC, Intel Xeon).", "melt and quench of the insulator on the channel with PET-MAD, 10 runs (302 atoms): 877 to 12,246 s each on 16 vCPUs (AMD EPYC, Intel Xeon).", "r²SCAN relaxation of the stack in the DFT code, 10 runs (392 atoms): 328 to 1,201 s each on 16 vCPUs (AMD EPYC, Intel Xeon)."]}